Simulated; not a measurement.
{"material": "P-4m2 InGaSb₂(100) [zincblende (110)] on Pnma GeSe(100)", "family": "junctions of semiconductors and insulators", "design": {"substrate": "GeSe", "film": "InGaSb2", "fit": 1}, "method": "One abrupt interface between two stoichiometric slabs in vacuum, at 0 K, with the film strained to the substrate. Indices are on the axes of each space group's standard setting. Each crystal was relaxed beforehand in r²SCAN+rVV10 in VASP. The learned potential PET-MAD ranked its faces and endings, and with D3 chose the arrangement, and but for magnetic metals and some other magnets set the film's thinning and inner displacements and each slab's far face, which DFT holds as they are. r²SCAN+rVV10 in our DFT code (PAW, 480 eV, dipole correction) relaxed up to 6 Å on each side of the interface, and the same atoms of each slab alone, for up to three pairs of endings. The values are those of the pair with the highest work of separation less the cost of its two cuts, which is the potential's less what the bare slabs gain in DFT. Band edges are those of the unstrained bulk crystals in HSE06, plus any spin–orbit shift from r²SCAN in VASP, lined up by the atoms' potentials in each slab's middle, and followed to the interface along any field there.", "check_against_measurements": {"summary": "The valence offsets were compared with published measurements on 103 pairs, whatever face was measured, and the conduction offsets on 40, many of them derived from measured gaps. They were 0.91 and 0.93 eV off (root mean square). Half of the valence offsets were within 0.38 eV, but 19 missed by over 1 eV, and the worst by 3.9 eV. Sorted afterwards, those with a face that is said to be made neutral by a partly filled plane, or with a warning of a field, did no better than predicting no change, and those with a gap of over 6 eV were about 1.2 eV off. The work and the dipole are unchecked. About a fifth of the library was added after this comparison: most of its magnets, ordered alloys and semimetals, every crystal of over 24 atoms, and those with Pr, Nd or a noble gas.", "properties": {"valence offset": {"bar": "missed, with a mean error in a change of 0.92 eV, against a bar of 0.35 and 1.76 for predicting no change", "least_change_taken_as_resolved": "0.95 eV"}, "conduction offset": {"bar": "missed, with a mean error in a change of 0.70 eV, against a bar of 0.35 and 1.42 for predicting no change", "least_change_taken_as_resolved": "0.95 eV"}}}, "warnings": ["Under this face, InGaSb₂'s ordered cell has planes with unlike shares of In and Ga, where a random alloy's are alike. So its bare levels and the values belong to this ordering and ending, and needn't be the alloy's.", "InGaSb₂ is a small ordered cell, which stands for a crystal whose mixed atoms are usually disordered. Its gap and band edges may differ from a random one's by a few tenths of an eV.", "Nothing tests how far the two crystals would react in time, or whether this interface could be grown. Other faces, endings or oxygen contents can give very different values."], "caution": "Some of these results are doubtful; see the notes after them.", "substrate": {"formula": "GeSe", "space_group": "Pnma", "lattice_lengths_A": [10.904, 3.785, 4.571], "face": "(100)", "cells_in_the_ending": 1, "outer_planes_before_relaxing": "GeSe, GeSe at 2.6 Å", "on_the_relaxed_bare_face": "each element's outermost atom lies at a depth of 0.0 Å for Ge and 0.2 Å for Se", "hse06_gap_eV": 1.33, "r2scan_rvv10_gap_without_spin_orbit_coupling_eV": 1.04, "spin_orbit_coupling_included": true, "bare_ionisation_energy_eV": 4.97, "bare_electron_affinity_eV": 3.63}, "film": {"formula": "InGaSb2", "space_group": "P-4m2", "lattice_lengths_A": [4.445, 4.445, 6.388], "face": "(100)", "cells_in_the_ending": 1, "outer_planes_before_relaxing": "InSb, GaSb at 2.2 Å", "on_the_relaxed_bare_face": "each element's outermost atom lies at a depth of 0.0 Å for Sb, 0.7 Å for In and 2.4 Å for Ga", "note": "The lattice lengths are the unstrained crystal's, and the bare levels the strained film's.", "hse06_gap_eV": 0.11, "r2scan_rvv10_gap_without_spin_orbit_coupling_eV": 0.06, "spin_orbit_coupling_included": true, "bare_ionisation_energy_eV": 4.45, "bare_electron_affinity_eV": 4.34}, "fit": "3 cells of InGaSb₂(100) on 5 of GeSe(100), with [010] along [001], in 86.5 Å² and 160 atoms; the film is strained by +2.9% and −1.2% in the plane and +0.0% along its normal", "values": {"valence_offset_eV": 0.32, "conduction_offset_eV": -0.9, "work_of_separation_J_per_m2": 0.33, "shortest_distance_across_A": 3.04, "interface_dipole_eV": -0.2, "alignment": "straddling (type I), with the lower conduction edge in InGaSb₂ and the higher valence edge in InGaSb₂"}, "standard_errors": {}, "definitions": {"valence_offset_eV": "The film's valence edge less the substrate's.", "conduction_offset_eV": "The film's conduction edge less the substrate's.", "work_of_separation_J_per_m2": "The energy to part the interface into two relaxed slabs, with the film still strained.", "shortest_distance_across_A": "The shortest distance between an atom of the substrate and one of the film.", "interface_dipole_eV": "How far joining raises the film's levels against the substrate's, from where a common vacuum level puts them."}, "search": ["the learned potential PET-MAD, with D3's dispersion, relaxed 32 placings of 2 pairs of endings, and has a work of separation of 0.30 J/m² for this one", "GeSe ends, before relaxing and in one cell of its face, in GeSe, GeSe at 2.6 Å", "InGaSb₂ ends, before relaxing and in one cell of its face, in InSb, GaSb at 2.2 Å", "InGaSb₂'s indices are on its ordered cell's axes, and its (100) is the (110) face of its parent zincblende"], "other_endings": ["in the same DFT with InGaSb₂ ending in GaSb, InSb at 2.2 Å, which ranks 0.05 J/m² behind: valence offset +0.09 eV, conduction offset −1.13 eV, dipole −0.27 eV and work of separation 0.27 J/m², with a bare ionisation energy of 4.60 eV for InGaSb₂ and Sb–Ge nearest across (its joined cell's furthest atom, of Ga, moved 0.69 Å; less sure, for charge in r²SCAN's own bands)"], "bonding": "shortest distance across 3.04 Å (Sb–Ge, the film's atom first); contacts within 1.17 times their covalent radii and 0.7 Å of both atoms' shortest: none", "structure": {"cell_A": [[0.0, 4.571, 0.0], [-18.927, 0.0, 0.0], [0.0, 0.0, 61.44]], "symbols": "Ge Se Se Ge Ge Se Se Ge Ge Se Se Ge Ge Se Se Ge Ge Se Se Ge Ge Se Se Ge Ge Se Se Ge Ge Se Se Ge Ge Se Se Ge Ge Se Se Ge Ge Se Se Ge Ge Se Se Ge Ge Se Se Ge Ge Se Se Ge Ge Se Se Ge Ge Se Se Ge Ge Se Se Ge Ge Se Se Ge Ge Se Se Ge Ge Se Se Ge Ge Se Se Ge Ge Se Se Ge Ge Se Se Ge Ge Se Se Ge Ge Se Se Ge Ga Sb In Sb Ga Sb In Sb Ga Sb In Sb Ga Sb In Sb Ga Sb In Sb Ga Sb In Sb Ga Sb In Sb Ga Sb In Sb Ga Sb In Sb Ga Sb In Sb Ga Sb In Sb Ga Sb In Sb Ga Sb In Sb Ga Sb In Sb Ga Sb In Sb", "substrate_atoms": 100, "positions_from_the_learned_potential_A": [[-12.31, 2.82, 6.65], [-14.2, 4.54, 6.86], [-12.3, 2.26, 9.12], [-14.2, 0.55, 9.34], [-12.3, 4.04, 12.16], [-14.2, 2.34, 12.43], [-12.3, 0.05, 14.66], [-14.2, 1.75, 14.93], [-12.3, 2.82, 17.62], [-14.2, 4.52, 17.88], [-12.3, 2.23, 20.11], [-14.2, 0.53, 20.38], [-12.3, 4.04, 23.07], [-14.2, 2.34, 23.34], [-12.3, 0.05, 25.56], [-14.2, 1.75, 25.83], [-12.31, 2.9, 28.81], [-14.18, 0.03, 28.8], [-12.32, 2.34, 31.39], [-14.23, 0.58, 31.36], [-8.52, 2.82, 6.65], [-10.41, 4.54, 6.86], [-8.52, 2.26, 9.12], [-10.41, 0.55, 9.34], [-8.52, 4.04, 12.16], [-10.41, 2.34, 12.43], [-8.52, 0.05, 14.66], [-10.41, 1.75, 14.93], [-8.52, 2.82, 17.62], [-10.41, 4.52, 17.88], [-8.52, 2.23, 20.11], [-10.41, 0.53, 20.38], [-8.52, 4.04, 23.07], [-10.41, 2.34, 23.34], [-8.52, 0.05, 25.56], [-10.41, 1.75, 25.83], [-8.55, 2.91, 28.66], [-10.44, 0.06, 28.93], [-8.51, 2.34, 31.15], [-10.36, 0.6, 31.45], [-4.74, 2.82, 6.65], [-6.63, 4.54, 6.86], [-4.73, 2.26, 9.12], [-6.63, 0.55, 9.34], [-4.73, 4.04, 12.16], [-6.62, 2.34, 12.43], [-4.73, 0.05, 14.66], [-6.62, 1.75, 14.93], [-4.73, 2.82, 17.62], [-6.62, 4.52, 17.88], [-4.73, 2.23, 20.11], [-6.62, 0.53, 20.38], [-4.73, 4.04, 23.07], [-6.62, 2.34, 23.34], [-4.73, 0.05, 25.56], [-6.62, 1.75, 25.83], [-4.73, 2.88, 28.72], [-6.63, 0.03, 28.82], [-4.73, 2.34, 31.27], [-6.63, 0.59, 31.31], [-0.95, 2.82, 6.65], [-2.84, 4.54, 6.86], [-0.95, 2.26, 9.12], [-2.84, 0.55, 9.34], [-0.95, 4.04, 12.16], [-2.84, 2.34, 12.43], [-0.95, 0.05, 14.66], [-2.84, 1.75, 14.93], [-0.95, 2.82, 17.62], [-2.84, 4.52, 17.88], [-0.95, 2.23, 20.11], [-2.84, 0.53, 20.38], [-0.95, 4.04, 23.07], [-2.84, 2.34, 23.34], [-0.95, 0.05, 25.56], [-2.84, 1.75, 25.83], [-0.95, 2.89, 28.66], [-2.84, 0.02, 28.79], [-0.95, 2.31, 31.17], [-2.85, 0.56, 31.36], [-16.09, 2.82, 6.65], [-17.98, 4.54, 6.86], [-16.09, 2.26, 9.12], [-17.98, 0.55, 9.34], [-16.09, 4.04, 12.16], [-17.98, 2.34, 12.43], [-16.09, 0.05, 14.66], [-17.98, 1.75, 14.93], [-16.09, 2.82, 17.62], [-17.98, 4.52, 17.88], [-16.09, 2.23, 20.11], [-17.98, 0.53, 20.38], [-16.09, 4.04, 23.07], [-17.98, 2.34, 23.34], [-16.09, 0.05, 25.56], [-17.98, 1.75, 25.83], [-16.08, 2.88, 28.69], [-17.97, 0.03, 28.91], [-16.08, 2.34, 31.21], [-17.97, 0.59, 31.39], [-16.23, 0.47, 53.96], [-17.4, 2.75, 54.79], [-18.89, 2.76, 52.36], [-14.26, 0.47, 52.21], [-15.8, 0.47, 50.04], [-17.24, 2.76, 50.04], [-0.04, 2.76, 47.82], [-14.31, 0.47, 47.82], [-15.8, 0.47, 45.6], [-17.24, 2.76, 45.6], [-0.04, 2.76, 43.38], [-14.31, 0.47, 43.37], [-15.8, 0.47, 41.15], [-17.24, 2.76, 41.15], [-0.01, 2.76, 38.92], [-14.27, 0.48, 38.97], [-15.71, 0.48, 36.73], [-17.16, 2.78, 36.71], [-0.37, 2.83, 34.93], [-14.51, 0.41, 34.36], [-9.92, 0.47, 53.96], [-11.09, 2.75, 54.79], [-12.58, 2.76, 52.36], [-7.95, 0.47, 52.21], [-9.49, 0.47, 50.04], [-10.94, 2.76, 50.04], [-12.65, 2.76, 47.82], [-8.0, 0.47, 47.82], [-9.49, 0.47, 45.6], [-10.94, 2.76, 45.6], [-12.65, 2.76, 43.38], [-8.0, 0.47, 43.37], [-9.49, 0.47, 41.15], [-10.94, 2.76, 41.15], [-12.6, 2.76, 38.88], [-8.01, 0.47, 38.94], [-9.43, 0.47, 36.66], [-10.89, 2.75, 36.61], [-12.95, 2.7, 34.68], [-8.17, 0.43, 34.32], [-3.61, 0.47, 53.96], [-4.78, 2.75, 54.79], [-6.27, 2.76, 52.36], [-1.64, 0.47, 52.21], [-3.18, 0.47, 50.04], [-4.63, 2.76, 50.04], [-6.34, 2.76, 47.82], [-1.69, 0.47, 47.82], [-3.18, 0.47, 45.6], [-4.63, 2.76, 45.6], [-6.34, 2.76, 43.38], [-1.69, 0.47, 43.37], [-3.18, 0.47, 41.15], [-4.63, 2.76, 41.15], [-6.35, 2.76, 38.94], [-1.67, 0.47, 38.96], [-3.13, 0.49, 36.73], [-4.58, 2.77, 36.73], [-6.69, 2.72, 34.91], [-1.87, 0.54, 34.41]], "relaxed_positions_A": [[-12.31, 2.82, 6.65], [-14.2, 4.54, 6.86], [-12.3, 2.26, 9.12], [-14.2, 0.55, 9.34], [-12.3, 4.04, 12.16], [-14.2, 2.34, 12.43], [-12.3, 0.05, 14.66], [-14.2, 1.75, 14.93], [-12.3, 2.82, 17.62], [-14.2, 4.52, 17.88], [-12.3, 2.23, 20.11], [-14.2, 0.53, 20.38], [-12.3, 4.04, 23.07], [-14.2, 2.34, 23.34], [-12.3, 0.05, 25.56], [-14.2, 1.75, 25.83], [-12.3, 2.91, 28.8], [-14.18, 0.03, 28.78], [-12.31, 2.34, 31.38], [-14.23, 0.58, 31.31], [-8.52, 2.82, 6.65], [-10.41, 4.54, 6.86], [-8.52, 2.26, 9.12], [-10.41, 0.55, 9.34], [-8.52, 4.04, 12.16], [-10.41, 2.34, 12.43], [-8.52, 0.05, 14.66], [-10.41, 1.75, 14.93], [-8.52, 2.82, 17.62], [-10.41, 4.52, 17.88], [-8.52, 2.23, 20.11], [-10.41, 0.53, 20.38], [-8.52, 4.04, 23.07], [-10.41, 2.34, 23.34], [-8.52, 0.05, 25.56], [-10.41, 1.75, 25.83], [-8.54, 2.91, 28.64], [-10.43, 0.06, 28.92], [-8.51, 2.33, 31.14], [-10.37, 0.6, 31.43], [-4.74, 2.82, 6.65], [-6.63, 4.54, 6.86], [-4.73, 2.26, 9.12], [-6.63, 0.55, 9.34], [-4.73, 4.04, 12.16], [-6.62, 2.34, 12.43], [-4.73, 0.05, 14.66], [-6.62, 1.75, 14.93], [-4.73, 2.82, 17.62], [-6.62, 4.52, 17.88], [-4.73, 2.23, 20.11], [-6.62, 0.53, 20.38], [-4.73, 4.04, 23.07], [-6.62, 2.34, 23.34], [-4.73, 0.05, 25.56], [-6.62, 1.75, 25.83], [-4.73, 2.87, 28.72], [-6.62, 0.03, 28.82], [-4.73, 2.33, 31.27], [-6.63, 0.59, 31.3], [-0.95, 2.82, 6.65], [-2.84, 4.54, 6.86], [-0.95, 2.26, 9.12], [-2.84, 0.55, 9.34], [-0.95, 4.04, 12.16], [-2.84, 2.34, 12.43], [-0.95, 0.05, 14.66], [-2.84, 1.75, 14.93], [-0.95, 2.82, 17.62], [-2.84, 4.52, 17.88], [-0.95, 2.23, 20.11], [-2.84, 0.53, 20.38], [-0.95, 4.04, 23.07], [-2.84, 2.34, 23.34], [-0.95, 0.05, 25.56], [-2.84, 1.75, 25.83], [-0.95, 2.89, 28.66], [-2.85, 0.02, 28.78], [-0.95, 2.31, 31.17], [-2.85, 0.56, 31.32], [-16.09, 2.82, 6.65], [-17.98, 4.54, 6.86], [-16.09, 2.26, 9.12], [-17.98, 0.55, 9.34], [-16.09, 4.04, 12.16], [-17.98, 2.34, 12.43], [-16.09, 0.05, 14.66], [-17.98, 1.75, 14.93], [-16.09, 2.82, 17.62], [-17.98, 4.52, 17.88], [-16.09, 2.23, 20.11], [-17.98, 0.53, 20.38], [-16.09, 4.04, 23.07], [-17.98, 2.34, 23.34], [-16.09, 0.05, 25.56], [-17.98, 1.75, 25.83], [-16.08, 2.88, 28.67], [-17.97, 0.03, 28.9], [-16.08, 2.33, 31.19], [-17.97, 0.6, 31.37], [-16.21, 0.46, 53.94], [-17.38, 2.75, 54.78], [-18.87, 2.75, 52.35], [-14.24, 0.47, 52.2], [-15.78, 0.47, 50.02], [-17.23, 2.75, 50.03], [-0.02, 2.75, 47.8], [-14.29, 0.47, 47.8], [-15.78, 0.47, 45.58], [-17.23, 2.75, 45.58], [-0.02, 2.75, 43.36], [-14.29, 0.47, 43.36], [-15.78, 0.47, 41.14], [-17.23, 2.75, 41.14], [0.01, 2.74, 38.9], [-14.25, 0.47, 38.95], [-15.7, 0.46, 36.72], [-17.16, 2.75, 36.68], [-0.38, 2.8, 34.91], [-14.57, 0.39, 34.32], [-9.9, 0.46, 53.94], [-11.07, 2.75, 54.78], [-12.56, 2.75, 52.35], [-7.93, 0.47, 52.2], [-9.47, 0.47, 50.02], [-10.92, 2.75, 50.03], [-12.64, 2.75, 47.8], [-7.98, 0.47, 47.8], [-9.47, 0.47, 45.58], [-10.92, 2.75, 45.58], [-12.64, 2.75, 43.36], [-7.98, 0.47, 43.36], [-9.47, 0.47, 41.14], [-10.92, 2.75, 41.14], [-12.59, 2.75, 38.86], [-8.0, 0.46, 38.91], [-9.44, 0.45, 36.64], [-10.91, 2.73, 36.57], [-12.97, 2.68, 34.63], [-8.17, 0.4, 34.28], [-3.6, 0.46, 53.94], [-4.76, 2.75, 54.78], [-6.25, 2.75, 52.35], [-1.62, 0.47, 52.2], [-3.16, 0.47, 50.02], [-4.61, 2.75, 50.03], [-6.33, 2.75, 47.8], [-1.67, 0.47, 47.8], [-3.16, 0.47, 45.58], [-4.61, 2.75, 45.58], [-6.33, 2.75, 43.36], [-1.67, 0.47, 43.36], [-3.16, 0.47, 41.14], [-4.61, 2.75, 41.14], [-6.34, 2.75, 38.91], [-1.66, 0.46, 38.94], [-3.12, 0.46, 36.72], [-4.57, 2.75, 36.7], [-6.67, 2.69, 34.87], [-1.89, 0.51, 34.37]], "largest_force_eV_per_A": 0.046}, "notes_on_the_results": {"warnings": ["r²SCAN inverts InGaSb₂'s bands, at least with spin–orbit coupling, so its shifts are those of its p and s levels at Γ, which were told apart once beforehand. Its edges are less sure for that.", "The calculated cell of GeSe differs in shape from its measured one by over 5%, so the fit and the strains may not be the real crystal's."]}, "run_times": ["structure search with the learned potential PET-MAD and D3 (160 atoms): 284 s on 16 vCPUs (AMD EPYC).", "r²SCAN+rVV10 potentials and edges of a bulk crystal in our DFT code, 2 runs (4 to 8 atoms): 4 to 7 s each on 16 vCPUs (AMD EPYC).", "HSE06 band edges of a bulk crystal in our DFT code, 2 runs (4 to 8 atoms): 6 to 10 s each on 16 vCPUs (AMD EPYC).", "r²SCAN+rVV10 relaxation of a slab in our DFT code, 5 runs (60 to 160 atoms): 45 to 753 s each on 16 vCPUs (AMD EPYC).", "r²SCAN+rVV10 single point of a slab in our DFT code, 2 runs (160 atoms): 281 to 364 s each on 60 vCPUs (Intel Xeon).", "r²SCAN+rVV10 single point of a slab in our DFT code, 3 runs (60 to 100 atoms): 81 to 196 s each on 16 vCPUs (AMD EPYC)."]}